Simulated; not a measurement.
{"formula": "C6H5CuN4O2S", "space_group": "P2_1/c", "property": "refractive index and optical absorption", "method": {"name": "r²SCAN+rVV10 by independent particles, moved to HSE06's gap, without excitons, local fields, phonons or spin–orbit coupling", "program": "dft", "known_error": "In our tests on 54 crystals with direct gaps over 1.2 eV, it missed the refractive index measured below the gap by 3% on average, while Abbe numbers were about a quarter too high, and absorption near the edge was often only half the measured."}, "notes": ["Local fields would lower the index and the absorption most for light polarised perpendicular to its chains.", "The onsets share the error of HSE06's gap. In our tests on 80 compounds of Cu or Ag, HSE06 missed the measured gap by 0.35 eV on average, and was usually too narrow.", "Coordinates of k are in the reciprocal axes of the conventional cell.", "The remaining notes are on the crystal's structure and ground state.", "r²SCAN+rVV10 puts Cu's and Ag's filled d levels too high, so such a compound's gap is typically 0.6 to 1.1 eV too narrow, and can close."], "values": {"refractive_index_at_long_wavelengths": 2.01, "electronic_permittivity": 4.06, "refractive_index_at_589_nm": 2.17, "refractive_index_at_589_nm_by_polarisation": {"at 39° from c": 1.83, "along b": 2.03, "at 21° from a": 2.58}, "birefringence_at_long_wavelengths": 0.634, "birefringence_at_589_nm": 0.754, "abbe_number": null, "onset_of_direct_absorption_at_1_per_μm_eV": 2.32, "onset_above_band_gap_eV": 0.19, "onset_of_direct_absorption_at_10_per_μm_eV": 3.25, "direct_absorption_at_589_nm_per_μm": 0, "efficiency_of_an_ideal_solar_cell_0.5_μm_thick_by_direct_absorption_percent": 13.7}, "structure": {"cell": {"a": 5.901, "b": 13.992, "c": 10.413, "beta": 108.67}, "sites": [["Cu", "4e", 0.0736, 0.0694, 0.4355], ["C", "4e", 0.0113, 0.2225, 0.8827], ["C", "4e", 0.0792, 0.6298, 0.6097], ["C", "4e", 0.2076, 0.7154, 0.9877], ["C", "4e", 0.2394, 0.6161, 0.5415], ["C", "4e", 0.3037, 0.6955, 0.479], ["C", "4e", 0.5001, 0.5145, 0.1538], ["O", "4e", 0.4164, 0.1107, 0.0825], ["O", "4e", 0.5012, 0.7452, 0.8391], ["N", "4e", 0.0538, 0.7012, 0.0555], ["N", "4e", 0.1651, 0.2393, 0.8153], ["N", "4e", 0.3221, 0.0422, 0.3606], ["N", "4e", 0.4723, 0.6863, 0.4073], ["H", "4e", 0.0205, 0.5707, 0.6583], ["H", "4e", 0.2249, 0.1862, 0.7687], ["H", "4e", 0.2255, 0.1938, 0.3086], ["H", "4e", 0.2583, 0.6538, 0.9399], ["H", "4e", 0.3146, 0.5465, 0.5347], ["S", "4e", 0.2503, 0.0259, 0.6716]], "relaxed_in": "r²SCAN+rVV10", "starting_structure": "a measured one from the Crystallography Open Database"}, "ground_state": {"method": "r²SCAN+rVV10", "program": "dft", "energy_above_hull_meV_per_atom": 360, "magnetic_order": "none"}, "notes_on_the_results": {"notes": ["Every transition is moved up by 1.12 eV, which makes the least direct gap 2.28 eV, as in HSE06. The band gap in HSE06 is 2.13 eV, and without phonons nothing is absorbed between the two.", "The transition across r²SCAN+rVV10's least direct gap, at the zone-boundary point k = (0.5, 0, 0), is forbidden or nearly so: its Kane energy 2|p|²/m is under 0.01 eV. The first transition at that point whose mean Kane energy is 1 eV or more lies 2.08 eV higher.", "Some polarisation reaches 1 per μm at 2.29 eV, and at 2.74 eV all of them do, a spread of 0.44 eV. The first polarisation lies at 32° from c and the last along a, 76° apart.", "Up to 9 eV, the mean ε₂, smoothed by 0.1 eV, has 5 peaks, of which the lowest in energy and the most prominent are 3.6 at 3.6 eV, 4.3 at 5.1 eV, 4.0 at 5.6 eV and 2.9 at 7.8 eV.", "The mean index rises by 0.0812 from 656 to 486 nm, for an Abbe number of 14.4, which doesn't count, since the crystal absorbs at or near those wavelengths.", "Sunlight (AM1.5G) offers 11.9 mA/cm² above the band gap of 2.13 eV, of which a film 500 nm thick on a mirror, with no reflection at its front, absorbs 8.2 by direct transitions. With only the radiative loss of a perfect absorber with that gap, a film's efficiency would be 13.7%.", "The remaining notes are on the crystal's structure and ground state.", "Its volume ends 8% smaller than in the measured structure from which it began. The calculation leaves out thermal and zero-point expansion."]}, "run_times": {"this_property": ["HSE06 single point with band energies (76 atoms, 12 k-points, bands at 7 k-points): 46 s on 32 vCPUs (AMD EPYC).", "r²SCAN+rVV10 single point with independent-particle optics (76 atoms, 24 k-points, 363 bands, k·p interpolation between the k-points): 84 s on 16 vCPUs (AMD EPYC).", "r²SCAN+rVV10 single point with independent-particle optics (76 atoms, 24 k-points, 1 k-point for the optics, 92 empty bands): 49 s on 16 vCPUs (AMD EPYC).", "Together these used 60 vCPU-minutes."]}}